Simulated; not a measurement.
{"material": "Sn(100) on NbC(001) (rock salt structure)", "family": "metal films on conducting carbides and nitrides", "design": {"metal": "Sn(100)", "substrate": "NbC(001)"}, "interface": "Sn(100) on NbC(001) (rock salt structure)", "metal_structure": "β-tin", "model": "A clean film on a clean face, at 0 K. It is strained to a common cell with at least six of its atoms to a layer, and never to a smaller one or a multiple of that, even where the two lattices match, so it usually meets the face at many different sites. The work of adhesion is the work to part them, or twice the metal's surface energy if that is less. The contact angle follows from it by the Young–Dupré equation.", "method": "r²SCAN+rVV10 with PAW at 450 eV, in the DFT code. The learned potential PET-MAD searched for the face's reconstruction and the film's placing, and DFT relaxed the lowest that it found, with the ceramic's lower half held and the film's outer layers rigid. There is no dipole correction. Each material's crystal and surface energy, and an insulator's band edges, were calculated once beforehand, and aren't among this design's timed runs.", "check_against_measurements": {"summary": "The work of adhesion was compared with published wetting, mostly read at second hand (Samsonov 1980, Xiao 1996, Nicholas 1998, Frage 2002, and others). Nearly all is of liquid drops, whose works were divided by 0.78, the median ratio of the liquids' measured tensions to the calculated surface energies. Only six pairs on these crystals were scored, too few for a verdict. Changes between Ag, Cu, Co and Ni on TiN were 0.89 J/m² off, against 1.68 for predicting none. The one change of substrate was 2.7 J/m² off, against a single doubtful angle for Co on ZrN, so the least change is supported only for a change of metal. On TiN and TiC, Ag, Cu, Co and Sn came out 0.5 to 1.2 J/m² too high. Pairs that reacted in the laboratory or were disputed were left out, though some are allowed here, such as Co on TiC. The angle was not scored, and the height is unchecked. Those six are all on the rock salt structure. Two that were found later, Cu on Mo₂C and Ag on Ti₂SnC, were missed by 0.1 and 0.2 J/m². The second was calculated to wet fully, so its value is just twice silver's surface energy. The other structures are unchecked, as are films of Sb, Bi and compounds.", "properties": {"work of adhesion": {"bar": "missed, with an error in a change of 1.30 J/m² where at most 0.45 was allowed, on 4 independent changes where 8 were needed", "least_change_taken_as_resolved": "1.5 J/m²"}}}, "work_of_adhesion_J_per_m2": 1.1, "work_to_part_J_per_m2": 1.1, "work_to_part_before_sides_relax_J_per_m2": 1.35, "work_to_part_by_PET_MAD_J_per_m2": 0.61, "contact_angle_degrees": 31, "metal_surface_energy_J_per_m2": 0.59, "ceramic_surface_energy_mean_of_both_faces_J_per_m2": 1.97, "first_layer_above_highest_ceramic_atom_angstrom": 2.66, "first_layer_to_nearest_ceramic_atom": {"Sn–Nb": {"least_angstrom": 3.07, "mean_angstrom": 3.18}, "Sn–C": {"least_angstrom": 2.43, "mean_angstrom": 2.99}}, "area_angstrom2": 110.2, "film_principal_strains": [0.059, -0.0635], "angle_as_laid_between_film_shortest_in_plane_bond_and_face_shortest_repeat_degrees": 0.0, "k_mesh": [3, 3, 1], "structure_relaxed_by_PET_MAD": {"cell_angstrom": [[3.165, 9.494, 0.0], [-9.494, 6.329, 0.0], [0.0, 0.0, 29.48]], "elements": ["Nb", "Nb", "Nb", "Nb", "Nb", "Nb", "Nb", "Nb", "Nb", "Nb", "Nb", "C", "C", "C", "C", "C", "C", "C", "C", "C", "C", "C", "Nb", "Nb", "Nb", "Nb", "Nb", "Nb", "Nb", "Nb", "Nb", "Nb", "Nb", "C", "C", "C", "C", "C", "C", "C", "C", "C", "C", "C", "Nb", "Nb", "Nb", "Nb", "Nb", "Nb", "Nb", "Nb", "Nb", "Nb", "Nb", "C", "C", "C", "C", "C", "C", "C", "C", "C", "C", "C", "Nb", "Nb", "Nb", "Nb", "Nb", "Nb", "Nb", "Nb", "Nb", "Nb", "Nb", "C", "C", "C", "C", "C", "C", "C", "C", "C", "C", "C", "Sn", "Sn", "Sn", "Sn", "Sn", "Sn", "Sn", "Sn", "Sn", "Sn", "Sn", "Sn", "Sn", "Sn", "Sn", "Sn", "Sn", "Sn", "Sn", "Sn", "Sn", "Sn", "Sn", "Sn", "Sn", "Sn", "Sn", "Sn", "Sn", "Sn", "Sn", "Sn", "Sn", "Sn", "Sn", "Sn", "Sn", "Sn", "Sn", "Sn", "Sn", "Sn", "Sn", "Sn", "Sn", "Sn", "Sn", "Sn"], "positions_angstrom": [[-4.747, 7.911, 5.676], [-4.747, 11.076, 5.676], [-4.747, 14.24, 5.676], [-1.583, 4.746, 5.676], [-1.583, 7.911, 5.676], [-1.583, 11.076, 5.676], [-4.747, 4.746, 5.676], [-7.912, 7.911, 5.676], [1.582, 4.746, 5.676], [1.582, 7.911, 5.676], [-1.583, 1.582, 5.676], [-6.33, 9.492, 5.5], [-6.33, 12.657, 5.5], [3.164, 9.492, 5.5], [-3.165, 6.328, 5.5], [-3.165, 9.492, 5.5], [-3.165, 12.657, 5.5], [-6.33, 6.328, 5.5], [-0.001, 3.163, 5.5], [-0.001, 6.328, 5.5], [-0.001, 9.492, 5.5], [-3.165, 3.163, 5.5], [-6.329, 6.329, 7.774], [-6.329, 9.494, 7.774], [-6.329, 12.658, 7.774], [-3.164, 3.164, 7.774], [-3.164, 6.329, 7.774], [-3.164, 9.494, 7.774], [-3.164, 12.658, 7.774], [0.0, 0.0, 7.774], [0.0, 3.164, 7.774], [0.0, 6.329, 7.774], [0.0, 9.494, 7.774], [-4.747, 7.911, 7.774], [-4.747, 11.076, 7.774], [-4.747, 14.24, 7.774], [-1.582, 4.747, 7.774], [-1.582, 7.911, 7.774], [-1.582, 11.076, 7.774], [-4.747, 4.747, 7.774], [-7.911, 7.911, 7.774], [1.582, 4.747, 7.774], [1.582, 7.911, 7.774], [-1.582, 1.582, 7.774], [-4.749, 7.918, 10.009], [-4.748, 11.073, 10.008], [-4.752, 14.229, 9.97], [-1.578, 4.76, 9.971], [-1.579, 7.914, 10.009], [-1.576, 11.07, 10.01], [-4.746, 4.747, 9.978], [-7.911, 7.921, 9.978], [1.59, 4.746, 9.975], [1.574, 7.913, 9.975], [-1.584, 1.574, 9.978], [-6.328, 9.491, 10.043], [-6.33, 12.655, 10.02], [0.005, -0.002, 10.024], [-3.17, 6.333, 10.038], [-3.164, 9.492, 10.055], [-3.16, 12.65, 10.037], [-6.33, 6.329, 10.037], [-0.006, 3.163, 10.025], [0.001, 6.328, 10.019], [-0.002, 9.492, 10.042], [-3.162, 3.16, 10.039], [-6.372, 6.312, 12.15], [-6.405, 9.502, 12.184], [-6.35, 12.69, 12.15], [-3.123, 3.185, 12.153], [-3.17, 6.27, 12.17], [-3.167, 9.493, 12.169], [-3.166, 12.722, 12.169], [-9.485, 6.325, 12.146], [-0.012, 3.171, 12.148], [0.014, 6.3, 12.148], [0.069, 9.484, 12.183], [-4.764, 7.902, 12.345], [-4.758, 11.083, 12.366], [-4.766, 14.237, 12.278], [-1.568, 4.749, 12.275], [-1.575, 7.901, 12.367], [-1.57, 11.082, 12.344], [-4.75, 4.744, 12.282], [-7.93, 7.908, 12.295], [-7.922, 11.086, 12.298], [1.588, 7.899, 12.3], [-1.568, 1.581, 12.297], [-4.986, 7.678, 14.696], [-4.543, 10.978, 14.72], [-9.331, 12.104, 15.181], [-3.111, 14.007, 15.078], [-8.327, 15.707, 15.123], [-7.473, 18.658, 15.094], [-1.838, 7.998, 14.73], [-1.388, 11.272, 14.684], [-6.566, 13.185, 15.178], [-0.118, 14.444, 15.072], [-5.231, 16.127, 15.1], [-7.532, 9.587, 15.116], [-3.109, 5.36, 18.058], [-2.111, 8.443, 18.079], [-7.262, 10.029, 18.079], [-0.945, 11.652, 18.132], [-6.295, 13.22, 18.096], [-5.287, 16.32, 18.098], [-5.43, 7.313, 18.126], [-4.272, 10.521, 18.088], [-9.574, 12.083, 18.096], [-3.264, 13.598, 18.06], [-8.614, 15.272, 18.08], [-7.418, 18.476, 18.099], [-5.165, 7.9, 21.046], [-4.11, 11.064, 21.046], [-9.384, 12.647, 21.046], [-3.055, 14.229, 21.046], [-8.329, 15.811, 21.046], [-7.274, 18.976, 21.046], [-2.264, 7.9, 21.046], [-1.209, 11.064, 21.046], [-6.483, 12.647, 21.046], [-0.154, 14.229, 21.046], [-5.428, 15.811, 21.046], [-7.538, 9.482, 21.046], [-3.055, 5.526, 23.98], [-2.0, 8.691, 23.98], [-7.274, 10.273, 23.98], [-0.945, 11.856, 23.98], [-6.22, 13.438, 23.98], [-5.165, 16.602, 23.98], [-5.428, 7.109, 23.98], [-4.374, 10.273, 23.98], [-9.648, 11.856, 23.98], [-3.319, 13.438, 23.98], [-8.593, 15.02, 23.98], [-7.538, 18.185, 23.98]]}, "structure_relaxed_by_DFT": {"cell_angstrom": [[3.165, 9.494, 0.0], [-9.494, 6.329, 0.0], [0.0, 0.0, 29.48]], "elements": ["Nb", "Nb", "Nb", "Nb", "Nb", "Nb", "Nb", "Nb", "Nb", "Nb", "Nb", "C", "C", "C", "C", "C", "C", "C", "C", "C", "C", "C", "Nb", "Nb", "Nb", "Nb", "Nb", "Nb", "Nb", "Nb", "Nb", "Nb", "Nb", "C", "C", "C", "C", "C", "C", "C", "C", "C", "C", "C", "Nb", "Nb", "Nb", "Nb", "Nb", "Nb", "Nb", "Nb", "Nb", "Nb", "Nb", "C", "C", "C", "C", "C", "C", "C", "C", "C", "C", "C", "Nb", "Nb", "Nb", "Nb", "Nb", "Nb", "Nb", "Nb", "Nb", "Nb", "Nb", "C", "C", "C", "C", "C", "C", "C", "C", "C", "C", "C", "Sn", "Sn", "Sn", "Sn", "Sn", "Sn", "Sn", "Sn", "Sn", "Sn", "Sn", "Sn", "Sn", "Sn", "Sn", "Sn", "Sn", "Sn", "Sn", "Sn", "Sn", "Sn", "Sn", "Sn", "Sn", "Sn", "Sn", "Sn", "Sn", "Sn", "Sn", "Sn", "Sn", "Sn", "Sn", "Sn", "Sn", "Sn", "Sn", "Sn", "Sn", "Sn", "Sn", "Sn", "Sn", "Sn", "Sn", "Sn"], "positions_angstrom": [[-4.747, 7.911, 5.676], [-4.747, 11.076, 5.676], [-4.747, 14.24, 5.676], [-1.583, 4.746, 5.676], [-1.583, 7.911, 5.676], [-1.583, 11.076, 5.676], [-4.747, 4.746, 5.676], [-7.912, 7.911, 5.676], [1.582, 4.746, 5.676], [1.582, 7.911, 5.676], [-1.583, 1.582, 5.676], [-6.33, 9.492, 5.5], [-6.33, 12.657, 5.5], [3.164, 9.492, 5.5], [-3.165, 6.328, 5.5], [-3.165, 9.492, 5.5], [-3.165, 12.657, 5.5], [-6.33, 6.328, 5.5], [-0.001, 3.163, 5.5], [-0.001, 6.328, 5.5], [-0.001, 9.492, 5.5], [-3.165, 3.163, 5.5], [-6.329, 6.329, 7.774], [-6.329, 9.494, 7.774], [-6.329, 12.658, 7.774], [-3.164, 3.164, 7.774], [-3.164, 6.329, 7.774], [-3.164, 9.494, 7.774], [-3.164, 12.658, 7.774], [0.0, 0.0, 7.774], [0.0, 3.164, 7.774], [0.0, 6.329, 7.774], [0.0, 9.494, 7.774], [-4.747, 7.911, 7.774], [-4.747, 11.076, 7.774], [-4.747, 14.24, 7.774], [-1.582, 4.747, 7.774], [-1.582, 7.911, 7.774], [-1.582, 11.076, 7.774], [-4.747, 4.747, 7.774], [-7.911, 7.911, 7.774], [1.582, 4.747, 7.774], [1.582, 7.911, 7.774], [-1.582, 1.582, 7.774], [-4.749, 7.918, 9.996], [-4.749, 11.08, 9.981], [-4.746, 14.224, 9.965], [-1.587, 4.76, 9.965], [-1.582, 7.914, 9.98], [-1.587, 11.064, 9.995], [-4.747, 4.748, 9.975], [-7.914, 7.917, 9.964], [1.595, 4.751, 9.96], [1.568, 7.908, 9.96], [-1.58, 1.579, 9.964], [-6.333, 9.496, 10.041], [-6.331, 12.664, 10.024], [0.003, -0.006, 10.033], [-3.168, 6.333, 10.037], [-3.169, 9.493, 10.061], [-3.16, 12.657, 10.037], [-6.332, 6.331, 10.046], [-0.004, 3.171, 10.034], [-0.003, 6.324, 10.024], [0.004, 9.494, 10.04], [-3.167, 3.161, 10.046], [-6.357, 6.324, 12.15], [-6.413, 9.502, 12.166], [-6.337, 12.688, 12.145], [-3.137, 3.17, 12.149], [-3.166, 6.264, 12.159], [-3.166, 9.491, 12.177], [-3.165, 12.724, 12.16], [-9.467, 6.338, 12.142], [-0.027, 3.155, 12.143], [0.004, 6.3, 12.144], [0.083, 9.484, 12.165], [-4.748, 7.908, 12.303], [-4.752, 11.078, 12.319], [-4.759, 14.234, 12.221], [-1.572, 4.753, 12.221], [-1.578, 7.909, 12.318], [-1.582, 11.078, 12.304], [-4.748, 4.747, 12.22], [-7.916, 7.918, 12.222], [-7.913, 11.089, 12.233], [1.582, 7.898, 12.233], [-1.579, 1.575, 12.223], [-4.978, 7.725, 14.728], [-4.536, 10.973, 14.747], [-9.3, 12.098, 15.159], [-3.068, 13.993, 15.057], [-8.305, 15.736, 15.104], [-7.48, 18.69, 15.095], [-1.818, 8.008, 14.755], [-1.376, 11.253, 14.72], [-6.549, 13.21, 15.159], [-0.109, 14.485, 15.058], [-5.201, 16.107, 15.096], [-7.543, 9.568, 15.101], [-3.153, 5.331, 17.998], [-2.109, 8.407, 18.012], [-7.273, 10.039, 18.016], [-0.991, 11.538, 18.037], [-6.244, 13.227, 18.04], [-5.233, 16.349, 18.041], [-5.368, 7.435, 18.034], [-4.253, 10.571, 18.014], [-9.6, 12.08, 18.04], [-3.197, 13.647, 17.997], [-8.58, 15.265, 18.016], [-7.459, 18.453, 18.041], [-5.157, 7.905, 20.991], [-4.102, 11.07, 20.991], [-9.377, 12.652, 20.991], [-3.048, 14.234, 20.991], [-8.322, 15.816, 20.991], [-7.267, 18.981, 20.991], [-2.256, 7.905, 20.991], [-1.202, 11.07, 20.991], [-6.476, 12.652, 20.991], [-0.147, 14.234, 20.991], [-5.421, 15.816, 20.991], [-7.531, 9.487, 20.991], [-3.048, 5.532, 23.925], [-1.993, 8.696, 23.925], [-7.267, 10.278, 23.925], [-0.938, 11.861, 23.925], [-6.212, 13.443, 23.925], [-5.157, 16.608, 23.925], [-5.421, 7.114, 23.925], [-4.366, 10.278, 23.925], [-9.64, 11.861, 23.925], [-3.311, 13.443, 23.925], [-8.586, 15.025, 23.925], [-7.531, 18.19, 23.925]]}, "run_times": ["search of a film's placings with PET-MAD (136 atoms): 66 s on 16 vCPUs (Intel Xeon).", "r²SCAN+rVV10 relaxation of a slab, 5 runs (48 to 136 atoms): 74 to 2,028 s each on 16 vCPUs (AMD EPYC, Intel Xeon)."]}